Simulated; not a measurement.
{"formula": "Li2BeSiO4", "space_group": "Pc", "property": "Seebeck coefficient against doping and temperature", "of": {"carriers": "holes"}, "method": {"name": "Boltzmann equation at a constant relaxation time, on r²SCAN's bands with spin–orbit coupling", "program": "The DFT code and BoltzTraP2 26.3.1", "known_error": "In our only tests with gaps over 1 eV in r²SCAN, on three oxides and TiCoSb, whose gaps reach 2.2 eV, it fell short of all 14 measured coefficients, typically by a third."}, "notes": ["BoltzTraP2 interpolated the bands from 240 k-points that symmetry leaves distinct, and misses further points near the edges by about 1 meV.", "Each mass is that of one parabolic band with as many holes and the same conductivity or Seebeck coefficient.", "The values without an axis are for grains of all orientations side by side. In so low a symmetry the axes are the conductivity's principal ones, which are found anew at each doping and temperature.", "While one sign of carrier conducts, the coefficient depends on how the relaxation time changes with energy, and not on its length. The second set of values has scattering in proportion to the density of states, which in doped crystals missed measurements by more, nearly always falling short, and sometimes had the wrong sign.", "Doping only moves the Fermi level in the static crystal's bands, which is crude at 10²¹ per cm³. Phonon drag and polarons are left out, and whether the crystal can be so doped or so heated isn't calculated.", "The remaining notes are on the crystal's structure and ground state.", "The gap in r²SCAN is typically 20 to 30% too narrow, by our tests."], "caution": "Some of these results are doubtful; see the notes after them.", "values": {"net_doping_per_cm3": [1e+18, 1e+19, 1e+20, 1e+21], "seebeck_coefficient_microvolt_per_K": {"300 K": [678, 480, 288, 138], "600 K": [798, 599, 402, 216], "900 K": [848, 650, 452, 257]}, "seebeck_coefficient_with_scattering_by_density_of_states_microvolt_per_K": {"300 K": [594, 396, 204, 48], "600 K": [706, 508, 311, 129], "900 K": [774, 575, 378, 187]}, "seebeck_coefficient_by_axis_microvolt_per_K": {"best conducting": {"300 K": [662, 464, 271, 117], "600 K": [781, 582, 386, 202], "900 K": [835, 637, 439, 246]}, "second": {"300 K": [721, 523, 333, 177], "600 K": [829, 631, 433, 240], "900 K": [864, 665, 467, 269]}, "third": {"300 K": [682, 484, 293, 138], "600 K": [792, 594, 396, 208], "900 K": [855, 657, 460, 267]}}, "conductivity_over_relaxation_time_1e18_per_ohm_m_s": {"300 K": [0.008, 0.079, 0.77, 6.5], "600 K": [0.0054, 0.054, 0.54, 4.9], "900 K": [0.0039, 0.039, 0.39, 3.7]}, "conductivity_over_relaxation_time_by_axis_1e18_per_ohm_m_s": {"best conducting": {"300 K": [0.015, 0.15, 1.4, 10], "600 K": [0.0086, 0.086, 0.85, 7.4], "900 K": [0.0059, 0.059, 0.58, 5.4]}, "second": {"300 K": [0.0054, 0.054, 0.54, 5.8], "600 K": [0.0051, 0.051, 0.51, 5.0], "900 K": [0.0041, 0.041, 0.41, 4.0]}, "third": {"300 K": [0.0037, 0.037, 0.36, 3.2], "600 K": [0.0025, 0.025, 0.25, 2.2], "900 K": [0.0018, 0.018, 0.18, 1.7]}}, "fermi_level_below_the_valence_band_top_eV": {"300 K": [-0.14, -0.08, -0.01, 0.07], "600 K": [-0.35, -0.23, -0.11, 0.02], "900 K": [-0.59, -0.41, -0.23, -0.05]}, "conductivity_mass_in_electron_masses": {"300 K": [3.5, 3.5, 3.6, 4.3], "600 K": [5.2, 5.2, 5.3, 5.8], "900 K": [7.2, 7.2, 7.2, 7.6]}, "seebeck_mass_in_electron_masses": {"300 K": [4.2, 4.2, 4.3, 5.5], "600 K": [5.3, 5.3, 5.3, 5.5], "900 K": [5.2, 5.2, 5.2, 5.2]}, "highest_power_factor_over_relaxation_time_1e10_W_per_m_K2_s": {"300 K": 12, "600 K": 23, "900 K": 24}, "doping_at_that_power_factor_per_cm3": {"300 K": 1e+21, "600 K": 1e+21, "900 K": 1e+21}, "seebeck_coefficient_at_that_power_factor_microvolt_per_K": {"300 K": 138, "600 K": 216, "900 K": 257}, "gap_of_these_bands_eV": 6.92}, "structure": {"cell": {"a": 4.691, "b": 4.933, "c": 7.675, "beta": 127.68}, "sites": [["Li", "2a", 0, 0.1649, 0], ["Li", "2a", 0.2525, 0.3243, 0.7523], ["Be", "2a", 0.5118, 0.1792, 0.5012], ["Si", "2a", 0.7609, 0.3209, 0.2501], ["O", "2a", 0.1371, 0.3006, 0.2805], ["O", "2a", 0.4536, 0.1423, 0.0341], ["O", "2a", 0.6398, 0.361, 0.7197], ["O", "2a", 0.8272, 0.1995, 0.4697]], "relaxed_in": "r²SCAN", "starting_structure": "a calculated one from the Materials Project"}, "ground_state": {"method": "r²SCAN", "program": "dft", "energy_above_hull_meV_per_atom": 0, "magnetic_order": "none"}, "notes_on_the_results": {"notes": ["The bands have a gap of 6.92 eV, against a gap of 6.92 eV without spin–orbit coupling.", "Within 0.3 eV of their top, the valence bands have maxima at the zone-boundary point k = (0.5, 0, −1) (one valley), at the zone-boundary point k = (0.5, 0, −1) (one valley, 0.08 eV lower), at the zone-boundary point k = (0, 0.5, 0.5) (one valley, 0.26 eV lower), at a point near k = (0.08, 0.38, −0.1) (one valley, in one spin–orbit branch, 0.29 eV lower) and further off at other points. Here k is in the reciprocal axes of the conventional cell. Valleys with a barrier of under 15 meV between them count as one. Where the coupling parts the spins, a valley that is named for a point may lie beside it.", "The highest power factor is sought among the dopings of 10¹⁷ to 10²¹ per cm³ that give the coefficient the carriers' own sign, and leave the Fermi level within 0.5 eV of the gap. At 300, 600 and 900 K it is still rising at one of those limits."]}, "run_times": {"this_property": ["r²SCAN+SOC single point with band energies, 3 runs (16 atoms, 72 k-points): from 14 s (bands at 42 k-points) to 24 s (bands at 152 k-points) on 16 vCPUs (AMD EPYC), summing to 53 s.", "BoltzTraP2, band interpolation and Boltzmann transport (16 atoms, 20 bands, 240 irreducible k-points): 11 s on 4 vCPUs (AMD EPYC).", "BoltzTraP2, band interpolation and search for valleys (16 atoms, 20 bands, 240 irreducible k-points): 4 s on 4 vCPUs (AMD EPYC).", "Together these used 15 vCPU-minutes."]}}